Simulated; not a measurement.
{"formula": "Fr2RbBr3", "space_group": "P-3m1", "property": "relaxed structure and formation energy", "method": {"name": "r²SCAN+rVV10", "program": "dft", "known_error": "On compounds with a large volume per atom in our tests, it missed measured formation enthalpies by 0.06 eV per atom and volumes by 1.7% on average."}, "notes": ["A learned potential took the relaxation's first steps, and DFT finished it. No distortion of lower symmetry was looked for, except any that an order of spins or orbitals brings, so the crystal may be unstable against one.", "The values with spin–orbit coupling rest on a further run, with no atom moved. All the others leave it out.", "The hull is built from a list of measured and predicted phases of these elements, in the same method. Most of those were relaxed by a learned potential and then loosely by DFT, which in a few left the potential's cell as it was.", "A label such as Br1 counts that element's sites, in the structure's order.", "The formation energy is relative to bcc Fr (a calculated form, as the solid has never been made), bcc Rb and solid Br₂.", "Our list of phases has no other structure of this formula, so none was compared.", "Nearly all the compounds of Fr from which the hull is built are copies of like elements' compounds, so a missing competing phase is likelier than usual.", "Francium has no stable isotope, so this crystal is radioactive.", "The gap of a halide in r²SCAN+rVV10 is typically 25 to 35% too narrow, by our tests.", "With spin–orbit coupling a gap in r²SCAN+rVV10 is usually too narrow, so it needn't be nearer the real one than the gap without."], "structure": {"cell": {"a": 5.053, "c": 12.607}, "sites": [["Fr", "2d", "1/3", "2/3", 0.3238], ["Rb", "1a", 0, 0, 0], ["Br", "1b", 0, 0, 0.5], ["Br", "2d", "1/3", "2/3", 0.8528]], "relaxed_in": "r²SCAN+rVV10", "before_relaxation": {"source": "a guess, made by putting other elements into another crystal's structure, with its cell estimated from like compounds, by learned potentials and a fit to DFT's volumes", "space_group": "P-3m1", "cell": {"a": 5.145, "c": 12.74}, "sites": [["Fr", "2d", "1/3", "2/3", 0.3279], ["Rb", "1a", 0, 0, 0], ["Br", "1b", 0, 0, 0.5], ["Br", "2d", "1/3", "2/3", 0.8454]]}}, "values": {"formation_energy_eV_per_atom": -1.948, "energy_above_hull_meV_per_atom": 42, "band_gap_eV": 4.47, "gap_is_direct": true, "least_direct_gap_eV": 4.47, "density_g_per_cm3": 4.59, "volume_Å3_per_atom": 46.46, "magnetic_order": "none", "formation_energy_with_spin_orbit_eV_per_atom": -1.947, "band_gap_with_spin_orbit_eV": 4.27, "least_direct_gap_with_spin_orbit_eV": 4.28, "dimensions_of_bonding": 3, "is_polar": false, "nearest_neighbours_Å": {"Rb–Br": 3.46, "Fr–Br": 3.67}, "neighbours": {"Fr": "6 Br at 3.67 Å [FrBr₆ octahedron]", "Rb": "6 Br at 3.46 Å [RbBr₆ octahedron, angles 86 to 94°]", "Br1": "6 Fr at 3.67 Å", "Br2": "3 Rb at 3.46 Å and 3 Fr at 3.67 Å"}, "lowest_mixture_of_other_formulas": [{"formula": "FrBr", "space_group": "Pm-3m", "share_of_atoms": 0.667, "formation_energy_eV_per_atom": -1.992, "structure_is_by_analogy": true}, {"formula": "RbBr", "space_group": "Pm-3m", "share_of_atoms": 0.333, "formation_energy_eV_per_atom": -1.985, "structure_is_from": "the Materials Project"}], "energy_above_that_mixture_meV_per_atom": 42}, "notes_on_the_results": {"notes": ["The RbBr in the mixture lies 3 meV per atom below its usual form, which is in space group Fm-3m (COD 9009737).", "The relaxed crystal is itself among the listed phases, one built by analogy with a form of Cs₂RbBr₃.", "No moments survive from a start with parallel spins.", "The band gap is direct, at Γ."]}, "run_times": {"relaxation_and_ground_state": ["The learned potential PET-MAD, first guess at the structure, which DFT may not use (6 atoms): 13 s on 4 vCPUs (AMD EPYC).", "r²SCAN+rVV10 single point, 2 runs (6 atoms): 26 s (50 k-points, spin-polarised) and 29 s (36 k-points) on 4 vCPUs (Intel Xeon).", "r²SCAN+rVV10 relaxation (6 atoms, 50 k-points, 7 steps): 67 s on 4 vCPUs (Intel Xeon).", "r²SCAN+rVV10 relaxation (6 atoms, 144 k-points, 2 steps): 17 s on 16 vCPUs (Intel Xeon).", "r²SCAN+rVV10 single point with band energies, 2 runs (6 atoms, 50 k-points): 22 s (bands at 51 k-points) and 34 s (bands at 22 k-points) on 4 vCPUs (Intel Xeon).", "r²SCAN+rVV10+SOC single point with band energies, 2 runs (6 atoms, 36 k-points): 28 s (bands at 8 k-points) and 93 s (with a search for the band edges over many further k-points) on 16 vCPUs (Intel Xeon).", "Together these used 50 vCPU-minutes."]}}